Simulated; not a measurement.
{"formula": "Cs3OsH7", "space_group": "Fmm2", "property": "orbital make-up of the electronic states", "method": {"name": "r²SCAN, with Löwdin's projections of the states", "program": "our DFT code", "known_error": "In our tests on 61 crystals, our DFT code and VASP agreed within 0.05 eV on a centre and 1 point on a share nine times in ten, but another choice of orbitals often changes a share by 10 to 60% of itself, and typically moves a centre by 0.1 eV, or by 0.3 for an early metal's d and 0.7 for a metal's p."}, "notes": ["Our DFT code projects the states on free atoms' orbitals, made orthogonal by Löwdin's method, and our own script averages over energy, so counts and shares are approximate.", "A shell's centre is the mean energy of the middle 80% of its filled states, over all its element's atoms, and its marks are the means around their 10% and 90% points. Its count includes its share of the bonds, so a formally empty shell has one too.", "Energies are from the valence-band top, and states are counted down to −12 eV, or −17 for Cs 5p. A shell may have gaps between its marks, so its centre is a mean and needn't be a level. Weight in a distant band can pull a mark far out, and the centre too.", "The shares of the highest filled and the lowest empty state are means over any states that are degenerate with them. Those within 0.3 eV can differ, since a flatter band nearby can outweigh that state.", "The empty d shell of Cs isn't projected on, so the other atoms' shares take in part of that weight.", "These states are calculated without spin–orbit coupling, which would split Cs 5p and Os 5d.", "The remaining notes are on the crystal's structure and ground state.", "The gap in r²SCAN is typically 20 to 30% too narrow, by our tests.", "With spin–orbit coupling a gap in r²SCAN is usually too narrow, so it needn't be nearer the real one than the gap without."], "caution": "Some of these results are doubtful; see the notes after them.", "values": {"filled_shells": {"Cs 5p": {"electrons_per_atom": 6.0, "centre_eV": -9.3, "lower_mark_eV": -10.2, "upper_mark_eV": -8.7}, "Os 5d": {"electrons_per_atom": 7.3, "centre_eV": -1.76, "lower_mark_eV": -4.0, "upper_mark_eV": -0.1}, "H 1s": {"electrons_per_atom": 1.3, "centre_eV": -3.2, "lower_mark_eV": -6.3, "upper_mark_eV": -1.9}}, "shares_within_0.3_eV_of_the_valence_band_top_percent": {"Os 5d": 95, "the rest": 5}, "shares_within_0.3_eV_of_the_conduction_band_bottom_percent": {"Os 5d": 20, "H 1s": 16, "the rest": 64}, "shares_of_the_highest_filled_state_percent": {"Os 5d": 97, "the rest": 3}, "shares_of_the_lowest_empty_state_percent": {"Os 5d": 23, "H 1s": 17, "the rest": 60}}, "structure": {"cell": {"a": 9.026, "b": 9.778, "c": 8.857}, "sites": [["Cs", "4a", 0, 0, 0], ["Cs", "8b", 0.25, 0.25, 0.2393], ["Os", "4a", 0, 0, 0.4844], ["H", "4a", 0, 0, 0.675], ["H", "8c", 0, 0.1774, 0.485], ["H", "8d", 0.106, 0, 0.3307], ["H", "8d", 0.1783, 0, 0.539]], "relaxed_in": "r²SCAN", "starting_structure": "a calculated one from the Alexandria database"}, "ground_state": {"method": "r²SCAN", "program": "our DFT code", "energy_above_hull_meV_per_atom": 0, "magnetic_order": "none"}, "notes_on_the_results": {"notes": ["The highest energy at which Cs 5p holds most of the states is −8.71 eV, and the next band begins 1.95 eV above that.", "The rest of the states lies in shells that aren't named, such as most elements' outer s, or in no orbital, as between the atoms. At the conduction-band bottom it is so large that the named shells are a poor description. Most metals' empty p shells aren't projected on, so their neighbours' counts and shares take in part of that weight."]}, "run_times": {"this_property": ["Our DFT code, r²SCAN single point with density of states (11 atoms, 5×5×5 k-mesh, 12×12×12 k-mesh for the density of states): 23 s on 16 vCPUs (Intel Xeon)."]}}